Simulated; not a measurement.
{"material": "amorphous SiO₂/largely crystalline HfO₂ with an oxide layer of 75% Dy and 25% Gd", "family": "dipole layers between amorphous silica and largely crystalline hafnia", "design": {"dopant": "Gd", "codopant": "Dy", "share": 75}, "added_cations_1e14_per_cm2": {"Dy": 5.44, "Gd": 1.81}, "method": "Learned potentials made this structure. NEP89 quenched the two films, and PET-MAD relaxed them, and then, with every mass set to 25 u, melted the middle of the stack at 5000 K, held it at 3200 K for 4.5 ps, cooled it to 1400 K in 9 ps and then to 100 K, and relaxed it. r²SCAN in VASP at 420 eV (PAW, Γ point, dipole correction) then relaxed it for up to 12 steps, towards 0.12 eV/Å. Atoms tagged 0 stayed where the potentials put them, and those tagged 2 moved as one body. A threshold shift is the vacuum step of a blank, which is the same stack with a layer of HfO₂, less this stack's. The learned potential is poor for open 4f shells, so it melted Y in place of Dy, and only the DFT relaxation tells the two apart. There Dy is trivalent, with its 4f electrons held in the core, so their levels are left out of the gap. The learned potential is poor for open 4f shells, so it melted Y in place of Gd, and only the DFT relaxation tells the two apart. There Gd is trivalent, with its 4f electrons held in the core, so their levels are left out of the gap. Our DFT code has no PAW file of Eu, Gd or Yb with 4f in the core, so VASP calculated these cells. The undoped ones are our DFT code's.", "check_against_measurements": "This method missed its check: for six elements, differences between mean shifts were 0.32 V off, where 0.25 was allowed and predicting no change gives 0.44. That supports a large change's direction, and not its size. The other quantities are unchecked. Measured with Dy alone, in other stacks: about −0.25 V from a 1 nm cap, of which an unknown share reached the interface (Van Elshocht et al., Journal of Vacuum Science and Technology B 27, 209, 2009). Measured with Gd alone, in other stacks: about −0.35 V from a cap of unknown dose, though +0.11 V without the gate's silicon overlayer (Caraveo-Frescas et al., Applied Physics Letters, 2012).", "limits": "There is no silicon channel, gate metal or fixed charge, and the layer was put at the interface by hand. The potentials have no explicit long-range electrostatics. PET-MAD's energies favour large dipoles more than r²SCAN's do, so it probably exaggerates differences between layers. The slab's free faces can set its gap. The melt's height is fixed by an assumed volume for each oxide, which the added thickness mostly repeats.", "note": "This is one small glass. Its step scatters from glass to glass by 0.6 to 1.2 V, depending on the layer, so only the mean of many is a prediction. A state's shares are of its weight inside VASP's PAW spheres, and another division would give other shares.", "caution": "Some of these results are doubtful; see the notes after them.", "zero_of_the_shifts": "The blank only adds HfO₂ to HfO₂, which should shift nothing, yet its vacuum step lies 0.26 ± 0.05 V from that of the stack with no layer, for an unknown cause. So the zero of these shifts is unsure by about that much, and those from the blank were mostly more negative than the measured ones.", "threshold_shift_of_all_cells_V": {"mean": -0.451, "standard_error": 0.075, "cells": 128, "mean_from_the_stack_with_no_layer": -0.186}, "r2SCAN": {"vacuum_step_hafnia_less_silica_eV": -0.05, "slab_gap_eV": 3.605, "highest_filled_state_shares": {"O": 0.94, "Si": 0.0, "Hf": 0.06, "Dy": 0.0, "Gd": 0.0}, "lowest_empty_state_shares": {"O": 0.17, "Si": 0.0, "Hf": 0.48, "Dy": 0.33, "Gd": 0.02}, "threshold_shift_V": -1.59, "largest_force_left_eV_per_angstrom": 0.067, "dopants": {"Dy": {"effective_coordination_number": 5.54, "oxygen_bond_angstrom": 2.278, "share_of_its_oxygens_on_Si": 0.42, "share_of_its_oxygens_on_Hf": 0.73}, "Gd": {"effective_coordination_number": 4.36, "oxygen_bond_angstrom": 2.232, "share_of_its_oxygens_on_Si": 0.44, "share_of_its_oxygens_on_Hf": 0.56}}, "Si_O_Si_bridges": 42, "oxygens_on_one_Si": 12, "O_O_bonds": 0}, "HSE06_on_that_structure": {"slab_gap_eV": 4.62}, "structure_from_the_learned_potentials": {"cell_angstrom": [10.5, 10.5, 29.0], "elements": "O O Si O Si O Si O O O O Si O Si O O Si O O O O O O Si O O O O Si O O O Si Si Si O O Si O O Si O Si O O Si Si O O Si O Si Si O Si Si O O O O O O O O O O O Si O O Si Si O O Hf Hf O O O Hf Hf O O O O Hf Hf O Hf O Hf Hf O O O O O O O Hf Hf O O O O O O O O O Hf Hf O O O Hf Hf O O Hf O Hf O O O O Hf O Hf Hf O Hf Hf O O O O O Hf O Hf O O O Dy Dy O O O Dy O O Gd Dy Gd O O Dy O Dy O O O O", "tags": "00001100111011010101000000110000100001011011001110101111010001100100101011122122111212212221211121221111211112211212122221222111222112221212122111111111111111111111", "positions_angstrom": [[2.664, 7.051, 7.39], [5.564, 3.476, 7.862], [6.219, 0.589, 6.892], [2.446, 10.055, 8.802], [5.209, 3.944, 11.705], [6.671, 10.0, 10.149], [6.163, 3.412, 6.361], [1.375, 8.033, 5.358], [0.452, 0.266, 14.348], [6.52, 10.212, 12.914], [2.791, 1.522, 13.431], [8.824, 4.387, 7.179], [6.91, 6.639, 10.029], [8.11, 2.568, 11.753], [7.292, 1.156, 8.004], [0.855, 7.019, 12.555], [5.41, 6.345, 5.868], [4.194, 7.032, 9.758], [6.736, 7.254, 5.559], [9.578, 8.992, 12.342], [0.376, 8.959, 7.609], [8.032, 5.595, 7.859], [9.531, 3.603, 8.42], [0.558, 3.048, 8.442], [3.46, 4.846, 8.44], [6.916, 9.828, 6.157], [6.718, 3.387, 11.789], [8.133, 1.62, 10.439], [0.179, 8.973, 6.011], [4.008, 6.889, 5.174], [3.392, 2.081, 8.462], [5.607, 4.732, 5.544], [0.833, 5.61, 13.408], [7.649, 8.38, 6.349], [3.836, 6.4, 8.318], [9.908, 4.815, 6.039], [5.872, 1.86, 5.895], [1.192, 1.484, 13.638], [5.21, 6.528, 7.466], [0.741, 8.837, 10.302], [0.376, 3.254, 11.446], [7.77, 8.082, 7.96], [5.474, 6.849, 10.763], [9.512, 7.293, 9.425], [9.162, 8.438, 5.712], [3.307, 0.58, 7.84], [8.04, 6.825, 8.895], [1.103, 4.431, 12.28], [2.235, 5.623, 14.264], [0.934, 4.253, 5.933], [1.846, 9.319, 12.419], [4.21, 3.451, 8.726], [7.799, 0.439, 9.415], [8.427, 1.799, 13.098], [10.158, 8.785, 9.06], [5.805, 9.784, 11.512], [0.987, 2.714, 5.312], [4.538, 3.411, 10.322], [1.383, 4.032, 7.463], [1.86, 5.415, 5.3], [4.829, 0.07, 7.588], [1.068, 3.026, 9.976], [9.141, 10.041, 9.225], [2.594, 0.757, 6.385], [7.766, 3.491, 6.38], [9.326, 3.628, 11.434], [0.278, 0.039, 5.504], [2.464, 6.873, 5.77], [5.483, 8.183, 11.672], [0.528, 1.597, 7.693], [0.508, 8.504, 11.909], [1.073, 1.298, 6.163], [2.461, 3.815, 19.185], [0.372, 2.212, 17.695], [0.695, 5.305, 19.23], [2.524, 8.775, 23.406], [1.053, 8.778, 22.012], [5.982, 0.221, 15.963], [9.024, 8.786, 21.805], [2.526, 1.773, 23.405], [9.432, 8.666, 19.612], [10.208, 10.437, 20.071], [7.54, 8.383, 19.174], [1.378, 0.026, 23.826], [9.011, 0.718, 16.027], [2.525, 5.271, 23.403], [10.441, 3.524, 22.29], [7.506, 1.348, 18.674], [7.778, 5.276, 23.39], [3.823, 7.023, 23.775], [5.188, 7.025, 22.3], [5.61, 1.879, 19.352], [3.822, 0.024, 23.78], [9.846, 8.781, 17.651], [3.9, 9.81, 14.824], [3.898, 1.27, 18.449], [9.024, 1.775, 21.808], [8.17, 3.57, 16.623], [1.056, 5.273, 22.007], [5.186, 0.025, 22.302], [3.999, 5.208, 19.672], [4.453, 0.173, 11.514], [4.949, 8.979, 17.694], [7.071, 6.272, 16.161], [3.77, 8.779, 21.819], [6.32, 2.695, 15.057], [10.452, 6.998, 20.083], [5.191, 3.636, 20.172], [4.864, 5.34, 17.811], [6.3, 8.776, 22.006], [5.189, 3.524, 22.299], [2.353, 2.434, 17.71], [10.341, 3.728, 20.111], [6.302, 1.773, 22.013], [0.705, 8.336, 15.441], [10.443, 7.025, 22.288], [5.68, 8.686, 19.518], [9.075, 7.028, 23.758], [6.632, 0.023, 23.824], [7.777, 8.776, 23.391], [9.028, 5.277, 21.805], [3.03, 3.505, 14.538], [1.378, 3.525, 23.826], [9.073, 0.028, 23.768], [3.774, 1.772, 21.819], [5.827, 2.856, 17.609], [3.986, 0.043, 16.71], [2.098, 4.093, 16.474], [7.78, 1.774, 23.395], [10.44, 0.028, 22.292], [3.822, 3.52, 23.775], [7.311, 1.668, 16.555], [0.217, 10.079, 16.366], [6.302, 5.276, 22.005], [6.633, 3.528, 23.82], [1.38, 7.022, 23.821], [4.993, 6.939, 20.163], [9.073, 3.527, 23.761], [3.28, 5.814, 16.682], [3.774, 5.271, 21.819], [6.227, 4.402, 16.338], [1.056, 1.776, 22.01], [6.634, 7.027, 23.819], [5.464, 0.014, 20.196], [2.505, 8.185, 14.251], [8.633, 10.249, 13.769], [10.108, 5.499, 14.465], [10.287, 5.497, 17.507], [5.199, 5.574, 11.715], [6.046, 8.236, 15.79], [4.449, 4.676, 15.385], [2.494, 6.245, 18.577], [2.405, 0.233, 10.836], [10.221, 3.747, 16.1], [9.474, 1.871, 19.485], [4.394, 3.378, 12.976], [1.978, 0.132, 17.073], [5.062, 1.147, 13.892], [3.916, 7.361, 15.699], [9.294, 7.064, 16.02], [0.692, 1.735, 12.057], [3.535, 2.008, 15.896], [8.078, 8.621, 15.159], [0.965, 2.864, 14.469]]}, "structure_after_r2SCAN": {"cell_angstrom": [10.5, 10.5, 29.0], "elements": "O O Si O Si O Si O O O O Si O Si O O Si O O O O O O Si O O O O Si O O O Si Si Si O O Si O O Si O Si O O Si Si O O Si O Si Si O Si Si O O O O O O O O O O O Si O O Si Si O O Hf Hf O O O Hf Hf O O O O Hf Hf O Hf O Hf Hf O O O O O O O Hf Hf O O O O O O O O O Hf Hf O O O Hf Hf O O Hf O Hf O O O O Hf O Hf Hf O Hf Hf O O O O O Hf O Hf O O O Dy Dy O O O Dy O O Gd Dy Gd O O Dy O Dy O O O O", "tags": "00001100111011010101000000110000100001011011001110101111010001100100101011122122111212212221211121221111211112211212122221222111222112221212122111111111111111111111", "positions_angstrom": [[2.664, 7.051, 7.39], [5.564, 3.476, 7.862], [6.219, 0.589, 6.892], [2.446, 10.055, 8.802], [5.258, 3.953, 11.678], [6.714, 9.998, 10.129], [6.163, 3.412, 6.361], [1.375, 8.033, 5.358], [0.506, 0.297, 14.301], [6.597, 10.212, 12.888], [2.841, 1.533, 13.334], [8.824, 4.387, 7.179], [6.911, 6.644, 10.017], [8.158, 2.6, 11.726], [7.292, 1.156, 8.004], [0.922, 7.033, 12.495], [5.41, 6.345, 5.868], [4.195, 7.031, 9.755], [6.736, 7.254, 5.559], [9.632, 9.018, 12.319], [0.376, 8.959, 7.609], [8.032, 5.595, 7.859], [9.531, 3.603, 8.42], [0.558, 3.048, 8.442], [3.46, 4.846, 8.44], [6.916, 9.828, 6.157], [6.774, 3.43, 11.71], [8.181, 1.633, 10.421], [0.179, 8.973, 6.011], [4.008, 6.889, 5.174], [3.392, 2.081, 8.462], [5.607, 4.732, 5.544], [0.926, 5.64, 13.363], [7.649, 8.38, 6.349], [3.836, 6.4, 8.318], [9.908, 4.815, 6.039], [5.872, 1.86, 5.895], [1.253, 1.514, 13.602], [5.21, 6.528, 7.466], [0.766, 8.823, 10.276], [0.419, 3.282, 11.43], [7.77, 8.082, 7.96], [5.48, 6.862, 10.757], [9.517, 7.29, 9.418], [9.162, 8.438, 5.712], [3.307, 0.58, 7.84], [8.046, 6.826, 8.896], [1.173, 4.456, 12.234], [2.332, 5.646, 14.203], [0.934, 4.253, 5.933], [1.893, 9.347, 12.378], [4.21, 3.451, 8.726], [7.83, 0.451, 9.408], [8.461, 1.846, 13.08], [10.172, 8.786, 9.064], [5.862, 9.794, 11.502], [0.987, 2.714, 5.312], [4.556, 3.413, 10.311], [1.383, 4.032, 7.463], [1.86, 5.415, 5.3], [4.829, 0.07, 7.588], [1.101, 3.041, 9.957], [9.163, 10.049, 9.204], [2.594, 0.757, 6.385], [7.766, 3.491, 6.38], [9.371, 3.664, 11.4], [0.278, 0.039, 5.504], [2.464, 6.873, 5.77], [5.496, 8.201, 11.653], [0.528, 1.597, 7.693], [0.558, 8.521, 11.884], [1.073, 1.298, 6.163], [2.61, 3.855, 19.081], [0.515, 2.238, 17.561], [0.84, 5.358, 19.142], [2.683, 8.822, 23.252], [1.213, 8.825, 21.859], [6.049, 0.254, 15.905], [9.183, 8.833, 21.651], [2.685, 1.82, 23.252], [9.556, 8.708, 19.5], [10.336, 10.471, 19.931], [7.662, 8.478, 19.048], [1.537, 0.073, 23.673], [9.087, 0.716, 16.009], [2.684, 5.318, 23.25], [10.601, 3.571, 22.136], [7.558, 1.367, 18.583], [7.938, 5.323, 23.236], [3.982, 7.071, 23.622], [5.347, 7.072, 22.146], [5.689, 1.918, 19.256], [3.981, 0.071, 23.627], [9.968, 8.773, 17.548], [3.965, 9.853, 14.763], [4.0, 1.296, 18.338], [9.184, 1.822, 21.654], [8.261, 3.563, 16.582], [1.216, 5.321, 21.853], [5.345, 0.072, 22.149], [4.154, 5.257, 19.55], [4.533, 0.212, 11.496], [5.047, 8.993, 17.622], [7.187, 6.282, 16.068], [3.93, 8.826, 21.666], [6.419, 2.712, 14.988], [10.592, 7.052, 19.954], [5.336, 3.694, 20.041], [4.993, 5.38, 17.693], [6.459, 8.823, 21.853], [5.348, 3.571, 22.146], [2.481, 2.486, 17.625], [10.512, 3.768, 19.985], [6.461, 1.82, 21.86], [0.806, 8.372, 15.356], [10.602, 7.072, 22.135], [5.808, 8.731, 19.435], [9.234, 7.075, 23.604], [6.791, 0.07, 23.671], [7.936, 8.824, 23.238], [9.187, 5.324, 21.651], [3.119, 3.524, 14.491], [1.537, 3.572, 23.673], [9.232, 0.075, 23.614], [3.933, 1.819, 21.666], [5.9, 2.89, 17.517], [4.069, 0.041, 16.661], [2.226, 4.129, 16.4], [7.939, 1.821, 23.242], [10.599, 0.075, 22.139], [3.981, 3.568, 23.622], [7.388, 1.68, 16.496], [0.314, 10.099, 16.302], [6.461, 5.323, 21.852], [6.792, 3.576, 23.667], [1.54, 7.07, 23.667], [5.164, 6.964, 20.028], [9.232, 3.574, 23.607], [3.403, 5.839, 16.583], [3.933, 5.318, 21.666], [6.328, 4.411, 16.252], [1.215, 1.823, 21.857], [6.793, 7.074, 23.666], [5.564, 0.058, 20.069], [2.603, 8.232, 14.198], [8.699, 10.281, 13.743], [10.2, 5.524, 14.415], [10.412, 5.516, 17.435], [5.229, 5.581, 11.702], [6.154, 8.238, 15.751], [4.55, 4.691, 15.301], [2.632, 6.264, 18.474], [2.471, 0.311, 10.852], [10.303, 3.784, 16.048], [9.569, 1.916, 19.343], [4.475, 3.366, 12.949], [2.078, 0.12, 16.983], [5.13, 1.159, 13.872], [4.049, 7.371, 15.584], [9.396, 7.094, 15.962], [0.703, 1.767, 12.038], [3.625, 2.021, 15.801], [8.176, 8.646, 15.106], [1.053, 2.897, 14.428]]}, "notes_on_the_results": {"known_limit": "Where our DFT code holds a lanthanide's 4f shell in the core, it uses pslibrary's PAW files with an added f projector. That projector was set by agreement with VASP, so a repeat in VASP isn't wholly independent. "}, "run_times": ["melt and quench of 2 cells with the learned potential PET-MAD, 64 runs (164 atoms): 3,601 to 6,739 s each on 4 vCPUs (AMD EPYC).", "r²SCAN relaxation in VASP, 128 runs (164 atoms): 1,107 to 6,938 s each on 16 vCPUs (AMD EPYC, Intel Xeon).", "HSE06 single point in VASP, 4 runs (164 atoms): 1,391 to 2,169 s each on 16 vCPUs (AMD EPYC, Intel Xeon)."]}